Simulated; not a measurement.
{"formula": "Zr4ReZn3", "space_group": "P4/mmm", "property": "optical response and colour of a metal", "method": {"name": "r²SCAN", "program": "dft", "known_error": "In our tests on 21 metals, its reflectance near 633 nm missed the measured one by 4 percentage points in the median, but by 19 to 28 in copper, TiN and AuAl₂, and in an earlier test by 38 in VN."}, "notes": ["The spectrum is that of independent particles, without local fields or spin–orbit coupling. The free electrons' damping isn't calculated, but taken as 0.1 eV. The transitions between bands are smeared by 0.1 eV, and their lifetimes, which would smooth peaks and dips, are left out.", "A reflectance is a flat surface's at normal incidence, and the colour is that of its mirror reflection in daylight. They and ε are means over polarisations. The film is free-standing and has that mean ε, and the sunlight is AM1.5G. The sphere is far smaller than the wavelength, and a value for a range is a mean over photon energy. The dip is the lowest clear local minimum from 390 to 750 nm, and its place is only rough.", "The lowest plasmon is taken as the first energy at which ε₁ rises through zero with an ε₂ under 2, or under 5 if that zero is sharp. The strongest peak of energy loss can lie far higher. Over 8 eV ε₁ often grazes zero, so the plasmon can be many eV wide, and another zero could have counted. Its energy hasn't been tested against measurement."], "structure": {"cell": {"a": 3.339, "c": 13.154}, "sites": [["Zr", "2g", 0, 0, 0.1193], ["Zr", "2g", 0, 0, 0.3736], ["Re", "1c", 0.5, 0.5, 0], ["Zn", "1d", 0.5, 0.5, 0.5], ["Zn", "2h", 0.5, 0.5, 0.2489]], "relaxed_in": "r²SCAN", "starting_structure": "a calculated one from the Alexandria database"}, "values": {"unscreened_plasma_energy_of_free_electrons_eV": 2.85, "least_unscreened_plasma_energy_over_polarisations_eV": 1.77, "polarisation_of_plasmon_and_onset": "across c", "lowest_plasmon_eV": 15.56, "interband_onset_eV": null, "reflectance_percent": {"450 nm": 52, "550 nm": 51, "633 nm": 52, "650 nm": 52}, "permittivity_at_633_nm": {"ε1": 9.3, "ε2": 24}, "dip_in_reflectance": {"wavelength_nm": 740, "reflectance_percent": 49}, "interband_ε2": {"0.5 eV": 44, "0.75 eV": 30, "1 eV": 29, "1.25 eV": 24, "1.5 eV": 20, "2 eV": 23, "3 eV": 19, "5 eV": 9.8}, "colour_CIELAB": {"L*": 77, "a*": 1, "b*": -1, "C*": 1}, "sunlight_absorbed_by_an_opaque_piece_percent": 47, "daylight_through_a_10_nm_film_percent": 20, "width_of_hyperbolic_range_eV": 0.0, "absorption_of_a_small_sphere_in_water_um2_per_um3": {"400 to 700 nm": 11, "700 to 1350 nm": 4.7}, "mean_interband_ε2_from_800_to_2500_nm": 28}, "ground_state": {"method": "r²SCAN", "program": "dft", "energy_above_hull_meV_per_atom": 0, "magnetic_order": "none"}, "notes_on_the_results": {"notes": ["The free electrons' plasma energy is 2.85 eV (3.3 across c and 1.8 along c). The plasmon is given for light polarised across c, where the crystal conducts best. That polarisation's ε₁ first rises through zero at 0.69 eV, but with an ε₂ of 31 that is too damped to count as a plasmon. The lowest zero that is sharp, or has little loss, is the plasmon at 15.56 eV.", "For light polarised across c, the ε₂ of the transitions between bands is already over 1 at 0.3 eV, the lowest energy that is looked at, so no onset is given. A clear window, in which it stays under 1 just above the plasmon, is looked for only where the plasmon lies under 5 eV.", "At 633 nm, depending on the polarisation, it reflects 53% across c and 50% along c, a contrast of 3 points.", "The absorption of a small sphere of it in water has no strong, clear peak between 0.5 and 5 eV, but rises to 53 μm² per μm³ by 5 eV. The sphere's plasmon needs ε₁ near −3.5 and a small ε₂.", "From 0.3 eV, the lowest energy that is looked at, to 0.69 eV, ε₁ is negative for one polarisation and positive for another, and that is the widest of several such stretches. But to count as hyperbolic it has to be larger in size than ε₂ in both, and no such range is 0.05 eV wide. Within that stretch it comes nearest at 0.41 eV, where ε is −28 + 58i across c and 26 + 58i along c."]}, "run_times": {"this_property": ["r²SCAN single point with independent-particle optics (8 atoms, 392 k-points, 119 bands, k·p interpolation between the k-points): 2.2 min on 4 vCPUs (Intel Xeon)."]}}